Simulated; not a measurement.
{"formula": "KTlMo2O8", "space_group": "P-3m1", "property": "band gap", "method": {"name": "HSE06, without phonons or spin–orbit coupling, but for the values that name the coupling", "program": "dft"}, "notes": ["The change that spin–orbit coupling makes to the gap is from HSE06 made self-consistent with it."], "caution": "The crystal's structure or ground state is in some doubt; see the notes after the results.", "structure": {"cell": {"a": 5.906, "c": 7.318}, "sites": [["K", "1a", 0, 0, 0], ["Tl", "1b", 0, 0, 0.5], ["Mo", "2d", "1/3", "2/3", 0.2335], ["O", "2d", "1/3", "2/3", -0.0012], ["O", "6i", 0.1679, 0.8321, 0.309]], "relaxed_in": "r²SCAN", "starting_structure": "a calculated one from the Alexandria database"}, "values": {"band_gap_eV": 4.69, "gap_type": "direct", "valence_top_at": "M", "conduction_bottom_at": "M", "least_direct_gap_eV": 4.69, "band_gap_with_spin_orbit_eV": 4.71, "least_direct_gap_with_spin_orbit_eV": 4.71}, "ground_state": {"method": "r²SCAN", "program": "dft", "energy_above_hull_meV_per_atom": 22, "band_gap_eV": 3.63, "band_gap_with_spin_orbit_eV": 3.65, "magnetic_order": "none"}, "notes_on_the_results": {"notes": ["The conduction bands are as low at L, to within 0.01 eV.", "The remaining notes are on the crystal's structure and ground state.", "Another structure of this formula, one built by analogy with a form of KLaMo₂O₈, in space group C2/c, lies 22 meV per atom below the crystal."], "on_the_method": {"known_error": "In our tests on 35 oxides of early transition metals to which it gave over 4 eV, HSE06's gap was always wider than the measured one, mostly an edge of absorption, by 1.0 eV on average."}}, "run_times": {"this_property": ["HSE06 single point with band energies, 2 runs (12 atoms): 16 s (18 k-points, bands at 2 k-points) and 23 s (36 k-points, bands at 3 k-points) on 16 vCPUs (Intel Xeon).", "HSE06+SOC single point with band energies (12 atoms, 18 k-points, bands at 2 k-points): 90 s on 16 vCPUs (Intel Xeon).", "Together these used 34 vCPU-minutes."]}}